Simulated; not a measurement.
{"formula": "NbVRh6", "space_group": "P4/mmm", "property": "orbital make-up of the electronic states", "method": {"name": "r²SCAN, with Löwdin's projections of the states", "program": "our DFT code", "known_error": "In our tests on 61 crystals, our DFT code and VASP agreed within 0.05 eV on a centre and 1 point on a share nine times in ten, but another choice of orbitals often changes a share by 10 to 60% of itself, and typically moves a centre by 0.1 eV, or by 0.3 for an early metal's d and 0.7 for a metal's p."}, "notes": ["Our DFT code projects the states on free atoms' orbitals, made orthogonal by Löwdin's method, and our own script averages over energy, so counts and shares are approximate.", "A shell's centre is the mean energy of the middle 80% of its filled states, over all its element's atoms, and its marks are the means around their 10% and 90% points. Its count includes its share of the bonds, so a formally empty shell has one too.", "Energies are from the Fermi level, and states are counted down to −12 eV, or −17 for Nb 4d and V 3d. A shell may have gaps between its marks, so its centre is a mean and needn't be a level. Weight in a distant band can pull a mark far out, and the centre too.", "Densities of states are of both spins, and are converged to about 5%, except beside narrow peaks and in dips. Those at the Fermi level are averaged over about 0.1 eV, so beside a steep edge they take in its tail.", "The rest of the states lies in shells that aren't named, such as most elements' outer s, or in no orbital, as between the atoms. Most metals' empty p shells aren't projected on, so their neighbours' counts and shares take in part of that weight."], "structure": {"cell": {"a": 3.823, "c": 7.637}, "sites": [["Nb", "1a", 0, 0, 0], ["V", "1b", 0, 0, 0.5], ["Rh", "1c", 0.5, 0.5, 0], ["Rh", "1d", 0.5, 0.5, 0.5], ["Rh", "4i", 0, 0.5, 0.2572]], "relaxed_in": "r²SCAN", "starting_structure": "a calculated one from the Alexandria database"}, "values": {"filled_shells": {"Nb 4d": {"electrons_per_atom": 4.0, "centre_eV": -3.33, "lower_mark_eV": -5.5, "upper_mark_eV": -0.9}, "V 3d": {"electrons_per_atom": 3.7, "centre_eV": -2.43, "lower_mark_eV": -5.0, "upper_mark_eV": -0.6}, "Rh 4d": {"electrons_per_atom": 8.2, "centre_eV": -3.14, "lower_mark_eV": -5.3, "upper_mark_eV": -1.0}}, "states_at_the_fermi_level_per_eV_per_atom": 0.51, "mean_states_per_eV_per_atom_in_ranges_from_the_fermi_level": {"−1.5 to 0 eV": 1.02, "−0.3 to 0 eV": 0.56, "0 to 0.3 eV": 0.55, "0 to 1.5 eV": 1.09}, "shares_at_the_fermi_level_percent": {"Rh 4d": 72, "V 3d": 12, "Nb 4d": 6, "the rest": 10}, "states_at_the_fermi_level_per_eV_per_atom_of_its_element": {"Nb 4d": 0.26, "V 3d": 0.47, "Rh 4d": 0.49}}, "ground_state": {"method": "r²SCAN", "program": "our DFT code", "energy_above_hull_meV_per_atom": 14, "magnetic_order": "none"}, "notes_on_the_results": {"notes": ["Within 1.5 eV of the Fermi level the density of states, per eV and atom and averaged over about 0.1 eV, is highest (1.79) at +1.00 eV. It stays above half of that from +0.58 to +1.43 eV. Within 1.5 eV of the Fermi level it is lowest (0.51) at +0.05 eV."]}, "run_times": {"this_property": ["Our DFT code, r²SCAN single point with density of states (8 atoms, 405 k-points, 2,601-point k-mesh for the density of states): 41 s on 4 vCPUs (AMD EPYC)."]}}